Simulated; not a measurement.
{"property": "adsorption energy", "adsorbate": "CF", "adsorbate_name": "carbon monofluoride", "adsorbate_formula": "CF", "surface": "bare Co(0001)", "series": ["Adsorption of CFx on bare Co(0001), changing the number of F", "Adsorption of CF on the close-packed faces of bare metals, changing the metal", "Adsorption of CF on the metals, nitrides and oxides that meet in selective deposition, changing the surface"], "definition": "The energy of the slab with one adsorbate, less those of the relaxed clean slab and the free adsorbate, so that a negative one means binding. It has no zero-point, thermal or spin–orbit term.", "method": "Plane-wave PAW DFT, with a dipole correction and Gaussian smearing of 0.2 eV, extrapolated to none. r²SCAN+rVV10 relaxed the slabs at a cutoff of 570 eV with a shifted 2×2 mesh, and their energies are single points with a shifted 3×3 mesh. rev-vdW-DF2, vdW-DF2 and RPBE each relaxed the lowest structure and its references again, with no search of its own (so a looser form may be lower in it) and with the slab scaled to its own lattice, at 510 eV (570 for vdW-DF2). The free adsorbate is in a box, at Γ with 0.01 eV of smearing. The DFT code's cutoffs are the middle of a smooth edge, and its single points have its search for lower electronic states. Its runs with the adsorbate are spin-polarised, with a free moment.", "slab": "The slab was cut from the bulk crystal, with 4 atomic layers. The lowest 2 are held at the bulk's places. Its cell has 64 Co, and one adsorbate on one side, which is 1.19 per nm².", "search": "The learned potential PET-MAD with D3 and another learned potential proposed poses from 208 starts and 24 further moves. DFT took a few steps in 5 trials, and went on to relax 3. The search was for the whole molecule, and didn't look for its reactions, whose products may lie much lower. Starts were put in contact, so a barrier may lie between the gas and a structure here.", "known_errors": "Against 21 measured energies of atoms, CH₃, CO and NO on late transition metals, most at a higher coverage than ours, r²SCAN+rVV10 failed our check. It missed them by 0.55 eV on average (23% of their mean), always binding too strongly, and changes between like cases by 0.14 eV (38%). The other methods' errors in the energies were 20% in rev-vdW-DF2, 8% in vdW-DF2 and 8% in RPBE. For CO and NO alone r²SCAN+rVV10's error was 51%, and it put CO on another site on 4 of 5 metals where it is measured on top. None of those adsorbates had F. Against the RPA on its own structures, on Cu, Ru, Mo and TiN, r²SCAN+rVV10 bound molecules more strongly by 0.42 eV on average (44%, in 38 cases), and atoms and radicals by 0.45 eV (12%, in 17). rev-vdW-DF2 did so by 21% and 13%. In 70 random cases, two searches that were at least as thorough as this one differed by over 0.05 eV in five (by up to 1.2 eV, or about 50%), and in a sixth only one of them found a minimum with the molecule whole. So a lower structure is missed in a few per cent or more. In 25 cases, 1.3 to 2 times the area moved the energy by 0.02 eV on average (1%), and 0.19 at most. On ten metallic faces two more held layers moved CO's and O's energies by 0.06 eV on average (2%), and by 0.13 at most.", "adsorption_energy_eV": {"r²SCAN+rVV10": -4.73, "rev-vdW-DF2": -4.79, "vdW-DF2": -3.88, "RPBE": -4.15}, "agreement": "The 4 functionals agree on the sign. They span 0.91 eV, or 19% of r²SCAN+rVV10's value.", "in_r²SCAN+rVV10": {"geometry": {"about": "A bond here is a distance within 0.4 Å of the sum of two covalent radii, or 0.3 Å with H.", "binding": "Its C is bonded to 3 Co of the surface, in a hollow with no atom of the next layer beneath it.", "bonds_to_the_surface": {"adsorbate C to surface Co": {"ang": [1.87, 1.87, 1.87], "bond_index_ICOBI": [0.59, 0.59, 0.59]}}, "height_of_its_lowest_C_over_the_outermost_Co_ang": 1.31, "its_most_changed_bonds_free_and_adsorbed_ang": {"C–F": [[1.275, 1.316]]}, "largest_move_in_the_slab_but_for_H_ang": {"Co": 0.12}, "shortest_distance_to_its_periodic_images_ang": 9.85}, "parts_of_the_energy_eV": {"straining_the_slab": 0.14, "straining_the_adsorbate": 0.04, "joining_the_two_in_those_shapes": -4.91}, "rVV10's_term_within_the_whole_eV": -0.17, "bader_charges_e": {"net_on_the_adsorbate's_atoms": -0.56, "at_its_closest_bonds_before_and_after": {"adsorbate C": [0.68, 0.09], "surface Co": [-0.02, 0.1]}}, "dipole_of_the_free_adsorbate_debye": 0.84, "work_function_clean_and_covered_eV": [5.11, 5.16], "d_band_centre_of_the_clean_site_from_the_fermi_level_eV": {"Co": -1.68}, "moments_muB": {"free_adsorbate": 1.0, "clean_slab": 114.54, "slab_with_the_adsorbate": 114.16, "of_which_on_the_adsorbate_by_hirshfeld": -0.19, "sum_of_the_slab's_atoms'_sizes_clean_and_covered": [114.6, 114.4]}, "vibrations": {"about": "Harmonic and unscaled. The slab is fixed but for atoms bonded to the adsorbate (unless 6.5 or more times as heavy as their partner), so some modes are partly the slab's. The zero-point change is with all of it fixed. The adsorbed list has only modes with over 12% of their kinetic energy on the adsorbate. Modes against the surface are rough, and those under 100 cm⁻¹ aren't listed.", "free_per_cm": [1294], "adsorbed_per_cm": [1192, 443, 422, 417, 244, 237, 237, 154, 103, 102], "change_of_zero_point_energy_on_adsorption_eV": 0.08}, "other_relaxed_structures": [{"binding": "Its C is bonded to 3 Co of the surface, in a hollow with an atom of the next layer beneath it.", "closest_bonds": ["adsorbate C to surface Co, 1.86 Å", "adsorbate C to surface Co, 1.87 Å"], "energy_from_the_same_zero_eV": -4.62}], "structure": {"about": "In Å, from the slab's nearest atom, with z along the outward normal.", "cell_ang": [[9.853, 0.0, 0.0], [-4.927, 8.533, 0.0], [0.0, 0.0, 23.0]], "adsorbate": ["C 1.24 -0.71 1.20", "F 1.24 -0.71 2.52"], "nearest_atoms_of_the_slab": ["Co 0.00 0.00 0.00", "Co 2.49 -0.01 0.00", "Co 1.25 -2.15 0.00", "Co 1.24 2.14 -0.12", "Co -1.23 -2.14 -0.12", "Co 3.72 -2.15 -0.12", "Co 1.24 0.70 -2.01", "Co 2.47 -1.42 -2.01", "Co 0.01 -1.42 -2.01", "Co -1.22 2.12 -0.13"]}}, "as_the_other_functionals_relaxed_it": {"rev-vdW-DF2": {"lattice_longer_by_percent": 0.4, "bond_from_its_C_to_Co_ang": 1.87}, "vdW-DF2": {"lattice_longer_by_percent": 3.6, "bond_from_its_C_to_Co_ang": 1.9}, "RPBE": {"lattice_longer_by_percent": 2.0, "bond_from_its_C_to_Co_ang": 1.88}}, "orbital_levels_from_the_vacuum_eV": {"about": "An empty level within 1.2 eV of the vacuum is left out.", "r²SCAN+rVV10": {"free_adsorbate": {"highest_filled": -5.08, "lowest_empty": -3.77}}}, "runs_below": "They are those on the slab with its adsorbate, and any that ran out of memory. The references' had like inputs, and are left out with their warnings. The first steps were stopped after six on purpose, which the DFT code can call a failure.", "run_times": ["relaxations with a learned potential, and not DFT (66 atoms): 17 s on one shared H100.", "search for poses with the learned potential PET-MAD-S 1.6.0 and D3 (66 atoms): 251 s on 16 vCPUs (AMD EPYC).", "r²SCAN+rVV10 first steps from several poses in the DFT code, 2 runs (66 atoms): 205 to 1,093 s each on 8 vCPUs (AMD EPYC).", "r²SCAN+rVV10 relaxation (66 atoms): 480 s on 8 vCPUs (Intel Xeon).", "r²SCAN+rVV10 forces at displaced structures, for vibrations, in the DFT code (66 atoms): 2,634 s on 8 vCPUs (AMD EPYC).", "r²SCAN+rVV10 single point, 2 runs (66 atoms): 348 to 943 s each on 16 vCPUs (AMD EPYC, Intel Xeon).", "rev-vdW-DF2 relaxation (66 atoms): 118 s on 8 vCPUs (AMD EPYC).", "rev-vdW-DF2 single point (66 atoms): 138 s on 16 vCPUs (AMD EPYC).", "vdW-DF2 relaxation (66 atoms): 435 s on 8 vCPUs (Intel Xeon).", "vdW-DF2 single point (66 atoms): 154 s on 16 vCPUs (AMD EPYC).", "RPBE relaxation (66 atoms): 259 s on 8 vCPUs (Intel Xeon).", "RPBE single point (66 atoms): 169 s on 16 vCPUs (Intel Xeon)."]}